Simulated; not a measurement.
{"formula": "NbFe8Al3", "space_group": "P3m1", "property": "magnetocrystalline anisotropy and orbital moments", "method": {"name": "r²SCAN with spin–orbit coupling, in the projected form, by second variation, summed by tetrahedra, without the spins' canting", "program": "dft", "known_error": "On 20 ferromagnetic metals in our tests, given their measured structures and orders, it had the measured easy direction for 16 and the anisotropy constant within a factor of two for 10, but another order can reverse its sign. r²SCAN has no unique form for spins that can tilt. On 60 random magnets with small cells, in the DFT code but with smearing, older PAW data and coarser k-meshes, the spin–orbit part in its multicollinear form, which we trust less, differed from the projected form's by a median of 21%, and had the other sign for 6."}, "notes": ["The anisotropy is for 0 K, and includes the dipolar energy. We haven't tested the orbital moments against measurements.", "An element's sites are numbered as they come in the structure.", "The remaining notes are on the crystal's structure and ground state.", "r²SCAN puts the magnetic metals Cr, Fe and Co too low in energy beside many of their compounds, so one that has been made can seem unstable, most of all where that element is among its competing phases.", "r²SCAN can give a metal moments that are too large, or that the real one lacks, and can choose the wrong order."], "caution": "Some of these results are doubtful; see the notes after them.", "structure": {"cell": {"a": 4.801, "c": 7.77}, "sites": [["Nb", "1a", 0, 0, 0], ["Fe", "1b", "1/3", "2/3", 0.065], ["Fe", "1b", "1/3", "2/3", 0.567], ["Fe", "3d", 0.165, 0.835, 0.3162], ["Fe", "3d", 0.5021, 0.4979, 0.8136], ["Al", "1a", 0, 0, 0.6222], ["Al", "1c", "2/3", "1/3", 0.1291], ["Al", "1c", "2/3", "1/3", 0.5045]], "relaxed_in": "r²SCAN", "starting_structure": "a calculated one from the Alexandria database"}, "values": {"anisotropy_constant_MJ_per_m3": 0.0023, "anisotropy_energy_meV_per_magnetic_atom": 0.0003, "easy_axis": "c", "direction_is_clear_of_the_k_point_error": false, "spin_magnetisation_T": 1.26, "orbital_moments_μB": {"spins along c": {"Nb": -0.024, "Fe1": 0.043, "Fe2": 0.036, "Fe3": 0.045, "Fe4": 0.051, "Al2": -0.002, "Al3": -0.002}, "spins along a": {"Nb": -0.02, "Fe1": 0.046, "Fe2": 0.043, "Fe3": 0.046, "Fe4": 0.048, "Al2": -0.003, "Al3": -0.002}}}, "ground_state": {"method": "r²SCAN", "program": "dft", "energy_above_hull_meV_per_atom": 125, "magnetic_order": "ferrimagnetic"}, "notes_on_the_results": {"notes": ["Spin–orbit coupling is added to the collinear state by second variation. In r²SCAN the spin moments within atomic spheres are Nb −0.80, Fe1 2.38, Fe2 2.46, Fe3 2.42, Fe4 2.32, Al1 −0.12, Al2 −0.13, Al3 −0.15 μB. The magnetic atoms are taken to be those of Fe1, Fe2, Fe3 and Fe4.", "The easy axis comes out as c. Spins at right angles to it, along a, cost 0.0003 meV per magnetic atom more, so K = 0.002 MJ/m³, to within about 0.047 from the k-points and how they are summed. K is too near its error, so which direction is easier isn't settled.", "In meV per magnetic atom, the energy along a less that along c is made of −0.0057 from spin–orbit coupling in second variation with smearing, +0.0050 from removing the smearing and +0.0010 from the dipolar fields between the atoms (without a sample's shape). Half the change in each element's spin–orbit energy is Nb −0.0028, Fe −0.0028, Al +0.0001. That splits what two elements cause together equally between them, and would add up to the first part if second order were exact. The shares leave out what removing the smearing adds, so they are at best a rough guide to which element causes the anisotropy.", "Orbital moments are means over a site's atoms, projected on orthogonalised (Löwdin) atomic orbitals, in second variation, and positive where parallel to the atom's spin.", "The anisotropy field 2|K|/M would be 0.0047 T and the hardness 0.04, but no field, magnetic hardness or energy product is given as a value, since K's sign isn't settled.", "The dipolar part is summed over the spin density of the run without spin–orbit coupling. It leaves out each atom's field on itself, taking an atom to be all the points that lie nearest to it. With touching spheres as the atoms, it would be +0.0009 meV per magnetic atom, in place of +0.0010.", "In its projected form, r²SCAN sees the spin density only along the direction that is being tested, so a tilt of the spins away from that direction has no exchange field. Symmetry lets the spins cant when they lie along some of these directions. The projected form leaves out the energy of that canting, which can exceed the whole anisotropy, and reverse its sign.", "The finest k-mesh has 2,304 points. The directions' energies are summed on it by tetrahedra, which have no smearing but converge more slowly with the k-mesh. The density, the spin and orbital moments and the elements' shares have a Gaussian smearing of 0.1 eV. The PAW data and the cutoff, of 561 eV, are the defaults of the DFT code."]}, "run_times": {"this_property": ["r²SCAN single point (12 atoms, 288 k-points, spin-polarised): 39 s on 4 vCPUs (Intel Xeon).", "NumPy and SciPy, dipolar sum over the spin density: 8 s on 4 vCPUs (Intel Xeon).", "r²SCAN single point with force-theorem magnetic anisotropy, continued from the converged state (12 atoms, 288 k-points, 2,304-point k-mesh for the non-self-consistent bands, spin-polarised): 6.7 min on 4 vCPUs (Intel Xeon).", "Together these used 30 vCPU-minutes."]}}